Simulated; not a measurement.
{"formula": "Sr4ZnIn", "space_group": "P4/mmm", "property": "plasma frequency and Fermi velocity", "method": {"name": "r²SCAN", "program": "The DFT code and BoltzTraP2 26.3.1", "known_error": "In our tests on 28 metals, its plasma frequencies missed the measured ones by 13% in the median and were mostly too high, most of all in the magnets Fe and FeSn, at 1.7 and 2.6 times the measured."}, "notes": ["BoltzTraP2 interpolated the bands from 338 irreducible k-points. The sums over the Fermi surface are at 300 K, without spin–orbit coupling. The plasma frequency is Drude's, unscreened. All electrons are taken to have one mean free path λ, which isn't calculated. Correlations that make electrons heavier are left out.", "These are the figures of the magnetic order that is given, and can change much with that order."], "values": {"plasma_frequency_eV": 3.21, "rms_fermi_velocity_1e5_m_per_s": 5.64, "resistivity_times_mean_free_path_1e-16_ohm_m2": 29.2, "lowest_plasma_frequency_eV": 2.45, "highest_plasma_frequency_eV": 3.53, "resistivity_times_mean_free_path_along_best_axis_1e-16_ohm_m2": 22.9, "resistivity_times_mean_free_path_along_worst_axis_1e-16_ohm_m2": 66.3}, "structure": {"cell": {"a": 4.007, "c": 14.718}, "sites": [["Sr", "2g", 0, 0, 0.3627], ["Sr", "2h", 0.5, 0.5, 0.1262], ["Zn", "1a", 0, 0, 0], ["In", "1d", 0.5, 0.5, 0.5]], "relaxed_in": "r²SCAN", "starting_structure": "a calculated one from the Alexandria database"}, "ground_state": {"method": "r²SCAN", "program": "dft", "energy_above_hull_meV_per_atom": null, "magnetic_order": "antiferromagnetic"}, "notes_on_the_results": {"notes": ["The plasma frequency is 3.53 eV in the ab plane and 2.45 along c, with a root mean square of 3.21. On their own k-mesh, these sums have 0.49 states per eV and atom at the Fermi level.", "The resistivity times λ is 22.9 × 10⁻¹⁶ Ω m² in the ab plane and 66.3 along c, with a harmonic mean of 29.2.", "The remaining notes are on the crystal's structure and ground state.", "The spin density's absolute value adds up to 1.15 μB per formula unit, and the moments within atomic spheres, without their signs, to 0.15. Before it's relaxed, this state lies 4.3 meV per atom below the one without spin, and 4.0 on a finer k-mesh. DFT often gives a metal weak moments that the real one lacks, so this one's may not be real.", "The lowest ferrimagnetic state lies 2.4 meV per atom above this one, with the full k-points and before either is relaxed.", "The energy above the hull has no value, since the competing phases weren't searched for spins that no one atom holds, which could lower them too. The crystal's state without spin lies at least 39 meV per atom above the hull, by our list of measured and predicted phases in the same method, and perhaps much more."]}, "run_times": {"this_property": ["r²SCAN single point with band energies, 3 runs (12 atoms, 196 k-points, spin-polarised): from 1.9 min (bands at 30 k-points) to 5.2 min (bands at 135 k-points) on 4 vCPUs (Intel Xeon), summing to 9.8 min.", "r²SCAN single point with band energies, 4 runs (12 atoms, 196 k-points, spin-polarised): from 1.9 min to 2.6 min (both of those: bands at 320 k-points) on 16 vCPUs (Intel Xeon), summing to 9.3 min.", "BoltzTraP2, band interpolation and Boltzmann transport, 4 runs (12 atoms, 18 bands): from 9 s (30 irreducible k-points) to 17 s (338 irreducible k-points) on 4 vCPUs, summing to 46 s.", "Together these used 3.2 vCPU-hours."]}}